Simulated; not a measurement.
{"material": "amorphous Al₅₆Lu₃₃Si₁₁ oxide", "nominal_atomic_percent": {"Al": 21.92, "Lu": 12.92, "O": 60.86, "Si": 4.31}, "how_its_cells_were_made": "The learned potential PET-MAD-S 1.6 cooled 6 melts of about 100 atoms (starting temperature 3500 to 4000 K) at 76 to 89 K/ps, with its pressure corrected to DFT's, to 45% of their starting temperature, and then to 300 K in a few ps. VASP, in r²SCAN+rVV10 without spin, then relaxed each glass's atoms and volume at 0 K. Springs kept the hot anions from pairing. So fast a quench leaves more disorder than a real glass has, and the composition may really crystallise or unmix.", "cells": 6, "density": {"method": "The volume that VASP's r²SCAN+rVV10 gave after the learned potential's quench.", "known_error": "It was 4% from the measured density (root mean square) in 45 oxide glasses and dense films.", "g_per_cm3": 5.29}, "thermal_conductivity": {"method": "Calculated by the harmonic theory of Allen and Feldman, in r²SCAN+rVV10 without spin, by our plane-wave PAW DFT code. That relaxed each cell's atoms again at its volume, to 0.003 eV/Å, and found its force constants by perturbation theory, at 500 eV and Γ. They were interpolated to 4×4×4 wavevectors, with the long-ranged forces of the Born charges. A mode's diffusivity sums its couplings to the others by the heat flux, and we gave that sum's delta function a Gaussian's standard deviation of 1.3 to 1.4 meV, which is four spacings of the lower half of the modes. The modes have Bose–Einstein statistics, and the structure is frozen at every temperature. Anharmonicity, the long free paths of sound waves, any electrons' heat and a film's interfaces are left out.", "known_error": "It usually reads low, and it failed its check on films. For about 55 bulk oxide glasses at room temperature, it gave a median 0.8 of the measured value, and 0.65 to 1.1 for eight in ten. About a quarter of those were measured as diffusivities, which we multiplied by our own heat capacities. For 19 oxide and nitride films the median was 0.8 too, but that range was 0.5 to 1.6, and it predicted the changes between one laboratory's films no better than assuming none. In–Zn and In–Ga–Zn oxides read 0.45 to 0.75, and no oxide of Hf or Zr could be checked. Other temperatures are nearly unchecked, and the cold values can be much lower still, as Si₃N₄'s was at 100 K.", "numerical_tests": "In tests on three to fourteen oxide cells each, other k-points, a higher cutoff or HSE06 moved the value at 300 K by under 2%. Twice the atoms moved Al₂O₃'s by 2%, and SiO₂'s by −1 ± 8%. VASP's force constants, with our own sum, agreed within 3% in two cells.", "cautions": ["Some of these results are doubtful; see the notes after them."], "at_300_k_w_per_m_k": 0.802, "its_standard_error_over_the_cells": 0.01, "by_cell_at_300_k_w_per_m_k": {"1": 0.806, "2": 0.838, "3": 0.769, "4": 0.818, "5": 0.746, "6": 0.831}, "thermal_diffusivity_at_300_k_mm2_per_s": 0.349, "by_temperature_w_per_m_k": {"100 K": 0.356, "150 K": 0.519, "200 K": 0.642, "250 K": 0.734, "300 K": 0.802, "400 K": 0.89, "500 K": 0.941, "600 K": 0.972}, "notes_on_the_results": {"cautions": ["In cell 2, some interpolated modes away from Γ are imaginary, and are left out."]}}, "minimum_thermal_conductivity": {"method": "Cahill and Pohl's formula, for comparison, with the speeds of sound from Voigt's averages of VASP's r²SCAN+rVV10 elastic constants. For those a learned potential proposed how the ions follow a strain.", "known_error": "For about 75 oxides and nitrides, the value at 300 K was a median 1.0 times the measured one, and 0.7 to 1.6 for eight in ten. Such cells' Young's moduli average about a fifth under the measured ones, so the speeds are probably a tenth low.", "longitudinal_and_transverse_speeds_km_per_s": [5.45, 2.99], "at_300_k_w_per_m_k": 1.0, "at_high_temperature_w_per_m_k": 1.2}, "thermodynamics": {"method": "Our harmonic sums over the same r²SCAN+rVV10 modes of our DFT code, at constant volume.", "known_error": "They weren't checked against measurements. They leave out anharmonicity, expansion, the glass transition and the configurational entropy.", "heat_capacity_j_per_g_k": {"100 K": 0.163, "150 K": 0.252, "200 K": 0.327, "250 K": 0.387, "300 K": 0.434, "400 K": 0.499, "500 K": 0.539, "600 K": 0.564}, "vibrational_entropy_at_300_k_j_per_k_and_mole_of_atoms": 16.9, "zero_point_energy_mev_per_atom": 82.2}, "vibrations": {"method": "Our sums over the same harmonic r²SCAN+rVV10 modes and Allen–Feldman diffusivities of our DFT code, with the cells pooled. A participation ratio is 1 where all atoms share a mode's energy equally.", "known_error": "They weren't checked against measurements. In four cells of various glasses, VASP's wavenumbers agreed within about 5 cm⁻¹ (root mean square). So small a cell describes the lowest band poorly, and overstates a localised mode's participation ratio.", "columns": ["per cent of the modes", "their mean diffusivity in mm²/s", "per cent of the conductivity at 300 K", "their mean participation ratio at Γ", "per cent of the infrared intensity at Γ, by the Born charges of every cell"], "by_wavenumber_per_cm": {"0 to 100": [7.6, 0.528, 16.7, 0.13, 0.6], "100 to 200": [14.3, 0.372, 21.3, 0.32, 4.2], "200 to 300": [14.2, 0.382, 20.1, 0.44, 6.7], "300 to 400": [13.6, 0.357, 16.1, 0.42, 9.6], "400 to 500": [12.2, 0.315, 11.0, 0.39, 13.1], "500 to 600": [9.6, 0.263, 6.1, 0.34, 11.2], "600 to 700": [8.6, 0.23, 3.9, 0.27, 14.2], "700 to 800": [7.3, 0.212, 2.5, 0.2, 16.4], "800 to 900": [6.5, 0.191, 1.5, 0.15, 12.6], "900 to 1000": [4.1, 0.149, 0.6, 0.09, 6.7], "1000 to 1100": [1.6, 0.1, 0.1, 0.05, 3.9], "1100 to 1200": [0.3, 0.062, 0.0, 0.03, 0.9]}}, "dielectric_response": {"method": "Perturbation theory in r²SCAN+rVV10 by our DFT code, on a shifted 2×2×2 mesh, with the ions' part from the harmonic modes at Γ. One soft mode can dominate that part in a cell, so these are medians over every cell.", "known_error": "These weren't themselves checked against measurements. In 356 oxide cells both constants were a median 2% above those of a method in VASP, whose static constant erred by about 25% against measured oxides. That one was 1.6 to 1.8 times too high for five of nine films with much La or Zr, and only 0.4 to 0.6 of the four highest measured constants, those of Nb₂O₅, SrTa₂O₆, LaLuO₃ and a bismuth borate.", "electronic_dielectric_constant": 3.05, "static_dielectric_constant": 10.3, "mean_born_charges_e": {"Al": 2.72, "Lu": 3.5, "O": -1.95, "Si": 3.21}}, "run_times": ["r²SCAN+rVV10 relaxation, perturbation theory with a field and Allen–Feldman sums in our DFT code, 6 runs (97 to 102 atoms): 480 to 607 s each on 16 vCPUs (AMD EPYC)."]}